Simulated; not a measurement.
{"formula": "Ca6ZnIn5", "space_group": "Cmmm", "property": "relaxed structure and formation energy", "method": {"name": "r²SCAN", "program": "dft", "known_error": "On alloys and other crystals with few anions or none in our tests, it missed measured formation enthalpies by 0.05 eV per atom and volumes by 1.5% on average. Its competing phases and elements may have used any of our builds. Put on one zero, their energies agreed within 0.13 meV per atom in nine of ten, but about one magnetic run in fifty ended in another state."}, "notes": ["A learned potential took the relaxation's first steps, and DFT finished it. No distortion of lower symmetry was looked for, except any that an order of spins or orbitals brings, so the crystal may be unstable against one.", "The hull is built from a list of measured and predicted phases of these elements, in the same method. Most of those were relaxed by a learned potential and then loosely by DFT, which in a few left the potential's cell as it was.", "The states at the Fermi level are averaged over about 0.1 eV.", "A label such as Ca1 counts that element's sites, in the structure's order.", "The formation energy is relative to fcc Ca, hcp Zn and tetragonal In.", "Our list of phases has no other structure of this formula, so none was compared."], "values": {"formation_energy_eV_per_atom": -0.522, "energy_above_hull_meV_per_atom": 15, "cohesive_energy_eV_per_atom": 2.69, "band_gap_eV": 0.0, "states_at_fermi_level_per_eV_per_atom": 0.43, "unenhanced_sommerfeld_coefficient_mJ_per_K2_per_mol_of_atoms": 1.02, "density_g_per_cm3": 4.39, "volume_Å3_per_atom": 27.72, "magnetic_order": "none", "dimensions_of_bonding": 3, "is_polar": false, "nearest_neighbours_Å": {"Ca–Zn": 3.24, "Ca–In": 3.27}, "neighbours": {"Ca1": "2 Zn at 3.27 Å, 6 In (2 at 3.29, 2 at 3.34 and 2 at 3.35 Å) and 5 Ca (1 at 3.73 and 4 at 3.76 Å)", "Ca2": "1 Zn at 3.24 Å, 7 In at 3.27 to 3.34 Å and 6 Ca at 3.76 to 3.89 Å", "Zn": "8 Ca (4 at 3.24 and 4 at 3.27 Å) [cube]", "In1": "8 Ca (4 at 3.27 and 4 at 3.34 Å)", "In2": "8 Ca (6 at 3.29 and 2 at 3.31 Å)", "In3": "8 Ca (4 at 3.32, 2 at 3.34 and 2 at 3.35 Å)"}, "shortest_distances_of_other_pairs_Å": {"In–In": 3.76, "Zn–In": 3.82}, "lowest_mixture_of_other_formulas": [{"formula": "CaIn", "space_group": "I4/mmm", "share_of_atoms": 0.75, "formation_energy_eV_per_atom": -0.586, "structure_is_from": "the Materials Project"}, {"formula": "Ca2In", "space_group": "Pnma", "share_of_atoms": 0.125, "formation_energy_eV_per_atom": -0.468, "structure_is_from": "the Materials Project"}, {"formula": "CaZn2", "space_group": "Imma", "share_of_atoms": 0.125, "formation_energy_eV_per_atom": -0.318, "structure_is_from": "the Materials Project"}], "energy_above_that_mixture_meV_per_atom": 15}, "structure": {"cell": {"a": 5.373, "b": 16.125, "c": 7.678}, "sites": [["Ca", "4k", 0, 0, 0.2427], ["Ca", "8n", 0, 0.3367, 0.2465], ["Zn", "2b", 0.5, 0, 0], ["In", "2c", 0.5, 0, 0.5], ["In", "4i", 0, 0.1683, 0], ["In", "4j", 0, 0.1681, 0.5]], "relaxed_in": "r²SCAN", "before_relaxation": {"source": "a calculated one from the Alexandria database", "space_group": "Cmmm", "cell": {"a": 5.407, "b": 16.259, "c": 7.691}, "sites": [["Ca", "4k", 0, 0, 0.2437], ["Ca", "8n", 0, 0.3366, 0.2476], ["Zn", "2b", 0.5, 0, 0], ["In", "2c", 0.5, 0, 0.5], ["In", "4i", 0, 0.1687, 0], ["In", "4j", 0, 0.1682, 0.5]]}}, "notes_on_the_results": {"notes": ["The relaxed crystal is itself among the listed phases, one from Alexandria.", "No moments survive from a start with parallel spins."]}, "run_times": {"relaxation_and_ground_state": ["The learned potential PET-MAD, first guess at the structure, which DFT may not use (12 atoms): 40 s on 4 vCPUs (AMD EPYC).", "r²SCAN single point, 2 runs (12 atoms): 12 s (120 k-points, light settings) and 19 s (24 k-points, spin-polarised) on 4 vCPUs (AMD EPYC).", "r²SCAN single point, 2 runs (12 atoms): 10 s (120 k-points, spin-polarised, light settings) and 11 s (270 k-points) on 16 vCPUs (AMD EPYC).", "r²SCAN relaxation (12 atoms, 144 k-points, 4 steps): 12 s on 16 vCPUs (AMD EPYC).", "r²SCAN single point with band energies (12 atoms, 144 k-points, bands at 116 k-points): 22 s on 16 vCPUs (AMD EPYC).", "Together these used 19 vCPU-minutes."]}}